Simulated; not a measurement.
{"reaction": "NiCl2(PMe3)2 → NiCl2(PMe3) + PMe3", "what": "Loss of PMe3 from dichlorobis(trimethylphosphine)nickel as a neutral molecule, in the gas", "ligands": {"PMe3": "trimethylphosphine"}, "about": "Each species is calculated as one uncharged molecule in vacuum, in its lowest form found, whatever its form in a real solid, liquid or vapour. Molecules are chosen to fill series, and some have never been made.", "series": ["Loss of PMe3 from MCl2(PMe3)2 as a neutral molecule, in the gas"], "method": {"program": "The DFT code, in Gaussian basis sets, with all electrons and scalar relativity (X2C).", "structures": "Shapes, conformers and spins were searched with the learned potential OrbMol-v2. The lowest few of each spin were then relaxed in PBE0-D3(BJ), which also gave the harmonic vibrations. That used x2c-TZVPPall on C and H, and the energies' basis on other atoms.", "energies": "Single points on those structures, each with a search for lower electronic states, in x2c-TZVPPall (quadruple zeta from K on) with added diffuse functions, and with no counterpoise correction. Open shells are unrestricted, and so is a singlet where that lowers it. Each species has the spin that is lowest in ωB97M-V, which is the main method. ωB97M(2) is a double hybrid. Its second-order term can fail badly for a partly filled d shell, above all in the first row.", "CCSD(T)": "On restricted Hartree–Fock orbitals, in x2c-TZVPPall, plus MP2's change on going to x2c-QZVPPall with added diffuse functions. Hf to Hg instead have cc-pwCVTZ-PP and cc-pwCVQZ-PP, with core potentials. The valence is correlated, with any shells just under it, and the rest is frozen. It isn't extrapolated to a complete basis.", "thermal_terms": "An ideal gas at 1 bar, of rigid rotors with PBE0-D3(BJ)'s unscaled harmonic vibrations. The entropy of modes under about 100 cm⁻¹ is damped by Grimme's formula. Only one conformer counts, so entropies and free energies of floppy molecules are rough. All the methods share these terms, and the spin–orbit shift.", "charges_and_bond_orders": "Intrinsic charges and spin populations come from the DFT code's own form of intrinsic atomic orbitals, and bond orders are Wiberg–Mayer indices in similar orbitals.", "spin_orbit_coupling": "Only degenerate radicals' first-order lowering is counted, from their PBE0 orbitals, or for a free atom from the DFT code's built-in PBE atom."}, "check_against_measurements": "On 25 measured binding enthalpies of neutral ligands (mostly CO on transition metals, and amines and ethers on group 13), ωB97M-V is off by a mean of 13 kJ/mol (12%), and misses the marks that were set beforehand. Its changes between like molecules are 52% off, and 23 of the 27 clear ones have the right sign. The other methods' mean errors are PBE0-D3(BJ) 14% (a miss), r²SCAN-D4 17% (a miss), ωB97M(2) 27% (a miss), CCSD(T) 9.9% on 18. CCSD(T)'s leaves out 2 cases with a free Cu atom or opposed spins, withheld by a rule made after this check showed that such values can be far off.", "check_of_the_search": "Of 139 random reactions that were searched again, with 2.5 times the effort and other random starts, 0 of 263 species and 2 of 32 saddles came out over 4 kJ/mol lower. The largest fall in a barrier was 41 kJ/mol (13%). The reaction enthalpies moved by a mean of 0.1 kJ/mol (0.04%). That leaves out 1 whose repeat hadn't ended.", "doubts": ["Some of these results are doubtful; see the notes after them."], "products_less_reactants": {"enthalpy_at_298_K_kJ_per_mol": {"ωB97M-V": 127.9, "PBE0-D3(BJ)": 131.7, "r²SCAN-D4": 151.4, "ωB97M(2)": 220.6, "CCSD(T)": 171.2}, "agreement": "The 5 values agree on its sign. They span 93 kJ/mol, or 72% of ωB97M-V's.", "its_parts_kJ_per_mol": {"ωB97M-V electronic energy": 136.1, "spin–orbit shift": 0.0, "PBE0-D3(BJ) zero-point energy": -9.5, "heating to 298 K": 1.3}, "PBE0-D3(BJ)_entropy_at_298_K_J_per_mol_K": 214, "ωB97M-V_Gibbs_energy_at_1_bar_kJ_per_mol": {"298 K": 64, "500 K": 21, "700 K": -21}, "D3(BJ)_dispersion's_part_of_PBE0's_value_kJ_per_mol": 28.1}, "the_broken_bond_in_PBE0-D3(BJ)": {"ligand": "PMe3", "distances_Å": {"Ni–P": 2.211}, "bond_order": 0.48, "relaxed_force_constant_N_per_m": 137, "ligand's_intrinsic_charge_e": 0.31, "ligand's_Bader_charge_e": 0.33, "electronic_energy_to_part_the_unrelaxed_fragments_kJ_per_mol": 181, "their_relaxation_afterwards_kJ_per_mol": {"the rest": -33, "the ligand": -8}}, "repeat_with_ωB97M-V's_structures": {"reaction": {"enthalpy_at_298_K_kJ_per_mol": {"ωB97M-V": 127.8, "PBE0-D3(BJ)": 131.7, "r²SCAN-D4": 151.7, "ωB97M(2)": 220.5}, "change_from_the_first_kJ_per_mol": {"ωB97M-V electronic energy": 0.0, "zero-point energy": -0.3}}}, "ceilings_on_the_rate": {"method": "A rough ceiling, as no path was searched: the equilibrium constant, times the rate at which the two products would rejoin if every collision of hard spheres 5 Å across did so, and at most kT/h. A barrier to rejoining, a change of spin or the need to line up makes the real rate lower, perhaps by powers of ten. It's the forward rate alone, in the high-pressure limit, so a small molecule at a reactor's pressure can be far slower, and a surface far faster. The rates aren't checked against measurements, and an error of 10 kJ/mol changes one 8-fold at 300 °C. The methods share their entropies, whose error can be tenfold too, and isn't in the spread.", "200 °C": {"log10_of_the_rate_per_s": {"ωB97M-V": 6.8, "PBE0-D3(BJ)": 6.4, "r²SCAN-D4": 4.2, "ωB97M(2)": -3.5, "CCSD(T)": 2.0}, "spread_across_methods_in_powers_of_ten": 10.2, "in_ωB97M-V": {"set_by": "the products' parting", "ΔH_kJ_per_mol": 126, "log10_of_the_prefactor_of_exp(−ΔH/RT)_per_s": 20.6}}, "300 °C": {"log10_of_the_rate_per_s": {"ωB97M-V": 9.2, "PBE0-D3(BJ)": 8.8, "r²SCAN-D4": 7.0, "ωB97M(2)": 0.7, "CCSD(T)": 5.2}, "spread_across_methods_in_powers_of_ten": 8.4, "in_ωB97M-V": {"set_by": "the products' parting", "ΔH_kJ_per_mol": 124, "log10_of_the_prefactor_of_exp(−ΔH/RT)_per_s": 20.5}}, "400 °C": {"log10_of_the_rate_per_s": {"ωB97M-V": 10.8, "PBE0-D3(BJ)": 10.5, "r²SCAN-D4": 9.0, "ωB97M(2)": 3.6, "CCSD(T)": 7.5}, "spread_across_methods_in_powers_of_ten": 7.2, "in_ωB97M-V": {"set_by": "the products' parting", "ΔH_kJ_per_mol": 123, "log10_of_the_prefactor_of_exp(−ΔH/RT)_per_s": 20.3}}}, "species": [{"species": "NiCl2(PMe3)2", "name": "dichlorobis(trimethylphosphine)nickel", "formula": "C6H18Cl2NiP2", "spin": "singlet", "spins_tried": ["singlet", "triplet"], "electronic_energies_of_other_low_spins_over_this_one_kJ_per_mol": {"triplet": {"ωB97M-V": 12.0, "PBE0-D3(BJ)": 4.9, "r²SCAN-D4": 17.6, "ωB97M(2)": 88.7}}, "starts_relaxed": {"by the learned potential": 66, "by DFT, until clearly higher": 6}, "in_PBE0-D3(BJ)": {"bonds_to_the_centre": [{"ligand": "Cl", "count": 2, "distances_Å": {"Ni–Cl": 2.158}, "bond_order": 0.46, "relaxed_force_constant_N_per_m": 171, "ligand's_intrinsic_charge_e": -0.6}, {"ligand": "PMe3", "count": 2, "distances_Å": {"Ni–P": 2.21}, "bond_order": 0.48, "relaxed_force_constant_N_per_m": 137, "ligand's_intrinsic_charge_e": 0.31}], "angles_degrees": {"Cl–Ni–Cl": [179], "Cl–Ni–P": [87, 93], "P–Ni–P": [180]}, "centre's_charge_e": {"intrinsic": 0.58, "Bader": 0.57}, "dipole_moment_D": 0.01, "highest_filled_level_eV": -6.33, "orbital_gap_eV": 5.07, "zero_point_energy_kJ_per_mol": 611.5, "entropy_at_298_K_J_per_mol_K": 575, "strongest_harmonic_infrared_bands_[cm⁻¹,km/mol]": [[754, 42], [856, 31], [966, 453], [1305, 76], [3057, 69]], "atoms_Å": "Ni 0.000 0.000 0.000; Cl 0.351 -0.007 -2.129; Cl -0.311 0.010 2.135; C -1.217 -3.020 0.881; P 0.224 -2.194 0.148; C 1.608 -2.687 1.215; C 0.513 -3.141 -1.373; H -1.034 -4.090 0.995; H -1.423 -2.568 1.850; H -2.083 -2.871 0.235; H 1.476 -2.225 2.192; H 1.653 -3.773 1.316; H 2.540 -2.327 0.780; H -0.314 -2.979 -2.063; H 1.420 -2.782 -1.856; H 0.606 -4.205 -1.145; C 1.312 2.996 -0.738; P -0.207 2.196 -0.144; C -1.481 2.737 -1.320; C -0.611 3.130 1.358; H 1.166 4.072 -0.853; H 2.113 2.816 -0.021; H 1.589 2.550 -1.692; H -1.273 2.290 -2.290; H -2.456 2.390 -0.977; H -1.494 3.826 -1.401; H -0.678 4.197 1.136; H -1.559 2.774 1.761; H 0.154 2.952 2.113"}}, {"species": "NiCl2(PMe3)", "name": "dichloro(trimethylphosphine)nickel", "formula": "C3H9Cl2NiP", "spin": "triplet", "⟨S²⟩_in_ωB97M-V": 2.008, "spins_tried": ["singlet", "triplet"], "electronic_energies_of_other_low_spins_over_this_one_kJ_per_mol": {"broken-symmetry singlet (a mixture of spins, with ⟨S²⟩ = 0.34 in ωB97M-V)": {"ωB97M-V": 16.0, "PBE0-D3(BJ)": 15.1, "r²SCAN-D4": 0.4, "ωB97M(2)": -36.4}}, "starts_relaxed": {"by the learned potential": 82, "by DFT, until clearly higher": 3}, "in_PBE0-D3(BJ)": {"bonds_to_the_centre": [{"ligand": "Cl", "count": 1, "distances_Å": {"Ni–Cl": 2.127}, "bond_order": 0.55, "relaxed_force_constant_N_per_m": 197, "ligand's_intrinsic_charge_e": -0.65}, {"ligand": "Cl", "count": 1, "distances_Å": {"Ni–Cl": 2.138}, "bond_order": 0.53, "relaxed_force_constant_N_per_m": 187, "ligand's_intrinsic_charge_e": -0.66}, {"ligand": "PMe3", "count": 1, "distances_Å": {"Ni–P": 2.286}, "bond_order": 0.49, "relaxed_force_constant_N_per_m": 115, "ligand's_intrinsic_charge_e": 0.28}], "angles_degrees": {"Cl–Ni–Cl": [155], "Cl–Ni–P": [100, 106]}, "centre's_charge_e": {"intrinsic": 1.02, "Bader": 0.92}, "centre's_intrinsic_spin_population": 1.57, "dipole_moment_D": 6.68, "highest_filled_level_eV": -6.85, "orbital_gap_eV": 3.95, "zero_point_energy_kJ_per_mol": 306.5, "entropy_at_298_K_J_per_mol_K": 474, "strongest_harmonic_infrared_bands_[cm⁻¹,km/mol]": [[438, 99], [967, 51], [978, 103], [1313, 31], [1455, 24]], "atoms_Å": "Ni 0.000 0.000 0.000; Cl -1.017 -1.310 1.332; Cl 0.197 1.196 -1.760; C 2.561 1.971 1.123; P 2.106 0.236 0.855; C 2.432 -0.595 2.431; C 3.368 -0.390 -0.287; H 1.904 2.408 1.875; H 2.422 2.513 0.188; H 3.597 2.060 1.454; H 2.233 -1.661 2.319; H 3.463 -0.443 2.755; H 1.748 -0.209 3.187; H 3.223 -1.460 -0.437; H 4.372 -0.212 0.101; H 3.247 0.112 -1.246"}}, {"species": "PMe3", "name": "trimethylphosphine", "formula": "C3H9P", "smiles": "CP(C)C", "spin": "singlet"}], "notes_on_the_results": {"doubts": ["ωB97M-V's reaction energy is 43 kJ/mol below CCSD(T)'s 179 (both electronic), so the main value is unsure.", "The reaction energy by ωB97M(2) lies 69 kJ/mol outside the range of ωB97M-V, PBE0-D3(BJ) and r²SCAN-D4. Either side may be wrong, as where one determinant describes a species badly.", "In ωB97M-V the triplet of NiCl2(PMe3)2 is only 12 kJ/mol higher, which is too little to be sure of its spin.", "The methods disagree on the spin of NiCl2(PMe3): the broken-symmetry singlet (a mixture of spins, with ⟨S²⟩ = 0.34 in ωB97M-V) is lower in ωB97M(2). Every value is for the triplet.", "CCSD(T) is unsure for NiCl2(PMe3), whose T1 diagnostic is 0.045."]}, "run_times": ["search over shapes, conformers and spins, with the learned potential OrbMol-v2, 3 runs (13 to 29 atoms): 17 to 209 s each on 4 vCPUs (AMD EPYC, Intel Xeon).", "PBE0-D3(BJ) relaxations and vibrations, in the DFT code (29 atoms): 2,007 s on 16 vCPUs (AMD EPYC).", "single points in four functionals, with PBE0's charges and bond orders, in the DFT code, 3 runs (29 atoms): 509 to 1,287 s each on 16 vCPUs (AMD EPYC, Intel Xeon).", "PBE0-D3(BJ) relaxations and vibrations, in the DFT code (16 atoms): 912 s on 8 vCPUs (AMD EPYC).", "single points in four functionals, with PBE0's charges and bond orders, in the DFT code, 3 runs (16 atoms): 387 to 524 s each on 8 vCPUs (AMD EPYC).", "PBE0-D3(BJ) relaxations and vibrations, in the DFT code (13 atoms): 23 s on 4 vCPUs (AMD EPYC).", "single points in four functionals, with PBE0's charges and bond orders, in the DFT code, 2 runs (13 atoms): 56 to 88 s each on 4 vCPUs (AMD EPYC, Intel Xeon).", "CCSD(T) in a triple-zeta basis, and MP2 in a quadruple-zeta one, in the DFT code (29 atoms): 87 s on one H200.", "CCSD(T) in a triple-zeta basis, and MP2 in a quadruple-zeta one, in the DFT code, in which at least one calculation stopped for want of memory (16 atoms): 674 s on 16 vCPUs (AMD EPYC).", "CCSD(T) in a triple-zeta basis, and MP2 in a quadruple-zeta one, in the DFT code (16 atoms): 2,057 s on 32 vCPUs (Intel Xeon).", "CCSD(T) in a triple-zeta basis, and MP2 in a quadruple-zeta one, in the DFT code (13 atoms): 18 s on 16 vCPUs (AMD EPYC).", "PBE0-D3(BJ) single points of the two unrelaxed fragments, in the DFT code (16 atoms): 33 s on 8 vCPUs (AMD EPYC).", "ωB97M-V relaxation and vibrations, in the DFT code (29 atoms): 706 s on 32 vCPUs (Intel Xeon).", "ωB97M-V relaxation and vibrations, in the DFT code (16 atoms): 1,263 s on 16 vCPUs (Intel Xeon).", "ωB97M-V relaxation and vibrations, in the DFT code (13 atoms): 211 s on 8 vCPUs (Intel Xeon)."]}